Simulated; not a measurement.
{"formula": "Ba3CaSe4", "space_group": "Cmmm", "property": "relaxed structure and formation energy", "method": {"name": "r²SCAN+rVV10", "program": "dft", "known_error": "On compounds with a large volume per atom in our tests, it missed measured formation enthalpies by 0.06 eV per atom and volumes by 1.7% on average. Its competing phases and elements may have used one too. Put on one zero, their energies agreed within 0.13 meV per atom in nine of ten, but about one magnetic run in fifty ended in another state."}, "notes": ["A learned potential took the relaxation's first steps, and DFT finished it. No distortion of lower symmetry was looked for, except any that an order of spins or orbitals brings, so the crystal may be unstable against one.", "The hull is built from a list of measured and predicted phases of these elements, in the same method. Most of those were relaxed by a learned potential and then loosely by DFT, which in a few left the potential's cell as it was.", "A label such as Ba1 counts that element's sites, in the structure's order.", "The formation energy is relative to bcc Ba, fcc Ca and trigonal Se.", "Our list of phases has no other structure of this formula, so none was compared.", "The gap in r²SCAN+rVV10 is typically 20 to 30% too narrow, by our tests."], "values": {"formation_energy_eV_per_atom": -2.333, "energy_above_hull_meV_per_atom": 47, "cohesive_energy_eV_per_atom": 4.8, "band_gap_eV": 2.23, "gap_is_direct": false, "least_direct_gap_eV": 2.26, "density_g_per_cm3": 4.75, "volume_Å3_per_atom": 33.54, "magnetic_order": "none", "dimensions_of_bonding": 3, "is_polar": false, "nearest_neighbours_Å": {"Ca–Se": 3.1, "Ba–Se": 3.23}, "neighbours": {"Ba1": "6 Se at 3.34 Å [BaSe₆ octahedron, angles 86 to 94°]", "Ba2": "6 Se at 3.23 Å [BaSe₆ octahedron, angles 86 to 94°]", "Ca": "6 Se (2 at 3.10 and 4 at 3.12 Å) [CaSe₆ octahedron, angles 86 to 94°]", "Se1": "2 Ca at 3.12 Å and 4 Ba (2 at 3.23 and 2 at 3.34 Å)", "Se2": "1 Ca at 3.10 Å and 5 Ba (4 at 3.23 and 1 at 3.34 Å)"}, "lowest_mixture_of_other_formulas": [{"formula": "BaSe", "space_group": "Fm-3m", "share_of_atoms": 0.75, "formation_energy_eV_per_atom": -2.395, "structure_is_from": "the Materials Project"}, {"formula": "CaSe", "space_group": "Fm-3m", "share_of_atoms": 0.25, "formation_energy_eV_per_atom": -2.337, "structure_is_from": "the Materials Project"}], "energy_above_that_mixture_meV_per_atom": 47}, "structure": {"cell": {"a": 9.125, "b": 12.893, "c": 4.561}, "sites": [["Ba", "2a", 0, 0, 0], ["Ba", "4f", 0.25, 0.25, 0.5], ["Ca", "2b", 0.5, 0, 0], ["Se", "4h", 0.2667, 0, 0.5], ["Se", "4i", 0, 0.2593, 0]], "relaxed_in": "r²SCAN+rVV10", "before_relaxation": {"source": "a calculated one from the Alexandria database", "space_group": "Cmmm", "cell": {"a": 9.228, "b": 13.044, "c": 4.613}, "sites": [["Ba", "2a", 0, 0, 0], ["Ba", "4f", 0.25, 0.25, 0.5], ["Ca", "2b", 0.5, 0, 0], ["Se", "4h", 0.2667, 0, 0.5], ["Se", "4i", 0, 0.2592, 0]]}}, "notes_on_the_results": {"notes": ["Through its 6 Se, Ba1 shares edges with 10 Ba and 2 Ca, and corners with 6 Ca. Through its 6 Se, Ba2 shares edges with 8 Ba and 4 Ca, and corners with 6 Ba (Ba–Se–Ba 175 to 176°). Through its 6 Se, Ca shares edges with 10 Ba and 2 Ca, and corners with 6 Ba.", "No moments survive from a start with parallel spins.", "The band gap is indirect, from Γ to the zone-boundary point k = (0, 1, 0.5). The least direct gap lies at Γ. Here k is in the reciprocal axes of the conventional cell."]}, "run_times": {"relaxation_and_ground_state": ["The learned potential PET-MAD, first guess at the structure, which DFT may not use (8 atoms): 11 s on 4 vCPUs (AMD EPYC).", "r²SCAN+rVV10 single point, 2 runs (8 atoms): 7 s (32 k-points, spin-polarised) and 13 s (128 k-points) on 4 vCPUs (AMD EPYC).", "r²SCAN+rVV10 relaxation (8 atoms, 32 k-points, 4 steps): 8 s on 4 vCPUs (AMD EPYC).", "r²SCAN+rVV10 single point with band energies, 2 runs (8 atoms, 32 k-points): 10 s (bands at 15 k-points) and 14 s (bands at 63 k-points) on 4 vCPUs (AMD EPYC).", "Together these used 4.2 vCPU-minutes."]}}